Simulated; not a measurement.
{"material": "Pnma LaYO₃(100) on Fm-3m VN(100)", "what": "A dielectric film's permittivity, and the inverse capacitance of its ideal interface, calculated in r²SCAN+rVV10", "check_against_measurements": "The interface capacitance from this method failed its check against measurements, so it is only an ideal, abrupt interface's and shouldn't be taken for a real device's. On six measured capacitors it did worse than guessing, being about 60 m²/F too low for two of amorphous Al₂O₃, for which sapphire stood in, and from 7 too low to 9 too high for the others. The permittivities were far better than guessing, but also missed the bars that were set beforehand: the static one through a few crystals with soft modes, and the electronic one narrowly.", "cell": {"method": "Both lattices are from r²SCAN+rVV10 in VASP, and the electrode is strained to fit the film. This is the pair's smallest fit, whose faces needn't be those that would grow. The learned potential PET-MAD, with D3's dispersion, relaxed 32 placings and chose the endings and how the two lie. r²SCAN+rVV10 in our DFT code then relaxed the stack to 0.01 eV/Å, within any symmetry that it nearly had, and with the electrode's last 3 Å held where that potential left it. The DFT runs have no spin. It wasn't searched for unstable modes, and nothing tests whether the two would react.", "film": {"bulk_lattice_lengths_A": [6.075, 8.487, 5.868], "atoms": 80, "thickness_between_outer_atoms_A": 22.9, "plane_at_the_interface_before_relaxing": "2 O"}, "electrode": {"bulk_lattice_lengths_A": [4.099, 4.099, 4.099], "atoms": 60, "thickness_between_outer_atoms_A": 8.6, "plane_at_the_interface_before_relaxing": "6 V and 6 N", "strain_in_the_plane": "+1.2% and −2.4%"}, "shortest_distance_across": "1.94 Å, from the electrode's V to the film's O"}, "definitions": "The permittivity is along the film's normal. For a film of thickness t, 1/C per area is t/(ε ε₀) plus this one interface's inverse capacitance, and a capacitor's other interface adds its own. t counts from where the film would begin if all its atoms had the density of its middle, and each Å by which that plane is moved into the film adds 11.29/ε m²/F. A negative value only means that the film acts thinner than t. The added oxide thickness is the same quantity in Å of SiO₂. The electrode's imperfect screening is included. A small part of that, the Fermi level's rise within its bands, was worked out from its levels outside the program. Here t counts from 1.09 Å above the electrode's highest atom. Our DFT code's own output counts t from the input's dielectric_boundary, midway between the two sides, and lacks that small part, so it prints another value.", "with_relaxed_ions": {"method": "r²SCAN+rVV10, on 5×3 k-points with 0.15 eV of Gaussian smearing. A charged sheet over the film draws in 3×10¹² electrons per cm², and the values come from a straight line through the potential's change in the film. The ions relax in its field, at 0 K, with the film free along its normal and in shear but clamped in its plane. Constant forces cancel those that the first relaxation left.", "program": "Our DFT code (PAW, 500 eV)", "known_error": "The permittivity was a median of 4% from measurements at room temperature, on 39 crystals, but four of the five measured above 30 came out 18 to 110% too high. The inverse capacitance failed its check, and in trials on about 40 stacks a thicker film, a tighter relaxation or an electrode's finer k-mesh moved it by up to 0.8 m²/F, but for one that then fell into another structure.", "warnings": ["Some of these results are doubtful; see the notes after them."], "errors_from_the_lines_bend_and_any_leak_alone": {"permittivity": 2.0, "inverse_capacitance_m2_per_F": 0.3}, "static_permittivity": 27.3, "inverse_interface_capacitance_m2_per_F": 0.1, "added_oxide_thickness_A": 0.0, "notes_on_the_results": {"warnings": ["The gate stack's results may be inaccurate because the permittivity varies by 6.0% near the middle of the film. Use a thicker film of one material."]}}, "with_frozen_ions": {"method": "r²SCAN+rVV10, on 5×3 k-points with 0.15 eV of Gaussian smearing. A charged sheet over the film draws in 3×10¹² electrons per cm², and the values come from a straight line through the potential's change in the film. The ions are frozen.", "program": "Our DFT code (PAW, 500 eV)", "known_error": "The permittivity was 5% too high on average, against 36 measured crystals. This inverse capacitance wasn't compared with measurements. A k-mesh twice as fine moved it by up to 0.3 m²/F on ten electrodes. VASP repeated it within 0.5 on five of the six stacks that had a value in both codes.", "errors_from_the_lines_bend_and_any_leak_alone": {"permittivity": 0.004, "inverse_capacitance_m2_per_F": 0.03}, "electronic_permittivity": 4.32, "inverse_interface_capacitance_m2_per_F": 0.7, "added_oxide_thickness_A": 0.2}, "bulk_crystal": {"method": "The dielectric response of the film's bulk crystal in r²SCAN+rVV10, along the film's normal, at 0 K and in a fixed cell", "program": "our DFT code", "known_error": "Against measurements, the electronic value was 5% too high on average (41 crystals). The static one was a median of 5% off (43), but up to 60% too high where a mode is soft, and over three times too high in rutile.", "warnings": ["Some of these results are doubtful; see the notes after them."], "pressure_at_this_lattice_GPa": 0.1, "static_permittivity": 27.6, "electronic_permittivity": 4.32, "notes_on_the_results": {"warnings": ["The static dielectric tensor may be off by 0.3% because a polar mode is soft. Rerun with .accuracy('high') and without any SCF tolerance, then compare the two tensors."]}}, "structure": {"about": "As relaxed above. The first 80 atoms are the film's.", "cell_in_the_plane_A": [[5.868, 0.0], [0.0, 8.487]], "symbols": "O O O La Y Y La O O O O O O La Y Y La O O O O O O La Y Y La O O O O O O La Y Y La O O O O O O La Y Y La O O O O O O La Y Y La O O O O O O La Y Y La O O O O O O La Y Y La O O O V N V N V N V N V N V N V N V N V N V N V N V N V N V N V N V N V N V N V N V N V N V N V N V N V N V N V N V N V N V N", "positions_A": "5.15 4.07 39.23; 5.15 0.12 39.23; 2.33 2.10 38.81; 5.85 6.34 38.56; 3.13 0.08 38.40; 3.13 4.11 38.40; 0.10 2.10 38.28; 3.57 6.34 38.23; 1.32 4.83 37.22; 1.32 7.85 37.22; 4.05 3.68 36.52; 4.05 0.51 36.52; 0.81 2.10 35.83; 2.84 6.34 35.75; 0.07 -0.01 35.44; 0.07 4.20 35.44; 3.06 2.10 35.07; 5.19 6.34 35.22; 1.81 4.82 34.19; 1.81 7.86 34.19; 4.79 3.64 33.56; 4.79 0.55 33.56; 2.23 2.10 32.73; 0.17 6.34 32.72; 2.99 -0.04 32.37; 2.99 4.23 32.37; 5.82 2.10 32.07; 3.77 6.34 32.03; 1.18 4.82 31.19; 1.19 7.86 31.19; 4.11 3.63 30.52; 4.11 0.56 30.52; 0.81 2.10 29.70; 2.89 6.34 29.64; 0.05 -0.03 29.34; 0.05 4.22 29.34; 3.08 2.10 29.03; 5.15 6.34 28.97; 1.86 4.80 28.16; 1.86 7.88 28.16; 4.79 3.63 27.48; 4.79 0.56 27.48; 2.23 2.10 26.66; 0.14 6.34 26.60; 2.98 -0.03 26.30; 2.98 4.22 26.30; 5.83 2.09 26.00; 3.74 6.34 25.93; 1.18 4.80 25.12; 1.17 7.88 25.12; 4.11 3.63 24.45; 4.11 0.56 24.44; 0.81 2.10 23.62; 2.89 6.33 23.56; 0.05 -0.02 23.26; 0.05 4.22 23.27; 3.08 2.10 22.96; 5.16 6.34 22.89; 1.86 4.78 22.09; 1.86 7.88 22.09; 4.77 3.63 21.42; 4.77 0.57 21.42; 2.23 2.09 20.55; 0.12 6.33 20.52; 2.98 8.47 20.24; 2.98 4.20 20.23; 5.81 2.11 19.92; 3.70 6.34 19.92; 1.11 4.71 19.10; 1.12 7.94 19.09; 4.15 3.60 18.36; 4.13 0.55 18.34; 0.75 2.09 17.56; 2.99 6.37 17.53; 0.11 8.41 17.21; 0.10 4.26 17.20; 2.96 2.08 16.98; 5.21 6.33 17.08; 2.08 4.63 16.33; 2.08 8.09 16.30; 4.82 2.19 6.25; 0.42 0.78 6.00; 0.42 0.77 8.06; 4.83 2.19 8.18; 4.70 2.18 10.27; 0.41 0.76 10.23; 0.42 0.65 12.39; 4.92 2.19 12.26; 4.92 2.15 14.15; 0.36 0.78 14.55; 4.82 7.85 6.25; 0.42 6.44 6.00; 0.42 6.43 8.06; 4.83 7.85 8.18; 4.86 7.65 10.30; 0.53 6.42 10.20; 0.47 6.46 12.28; 4.76 7.84 12.24; 4.81 7.83 14.10; 0.45 6.43 14.38; 4.82 5.02 6.25; 0.42 3.61 6.00; 0.42 3.60 8.06; 4.83 5.02 8.18; 4.82 5.18 10.28; 0.43 3.62 10.24; 0.43 3.69 12.43; 4.80 5.02 12.26; 4.86 5.18 14.13; 0.27 3.61 14.58; 1.89 2.19 6.25; 3.36 0.78 6.00; 3.36 0.77 8.06; 1.89 2.19 8.18; 1.92 2.18 10.23; 3.40 0.74 10.16; 3.35 0.95 12.21; 1.78 2.17 12.22; 1.75 2.25 14.08; 3.35 0.84 14.30; 1.89 7.85 6.25; 3.36 6.44 6.00; 3.36 6.43 8.06; 1.89 7.85 8.18; 1.95 7.95 10.29; 3.29 6.45 10.13; 3.26 6.41 12.14; 1.94 7.87 12.33; 1.72 7.88 14.38; 3.39 6.42 14.32; 1.89 5.02 6.25; 3.36 3.61 6.00; 3.36 3.60 8.06; 1.89 5.02 8.18; 1.95 4.97 10.32; 3.39 3.64 10.18; 3.35 3.43 12.24; 1.92 4.98 12.34; 1.85 4.73 14.41; 3.39 3.52 14.32"}, "run_times": ["structure search with the learned potential PET-MAD and D3 (140 atoms): 284 s on 16 vCPUs (AMD EPYC).", "r²SCAN+rVV10 relaxation of the stack in our DFT code (140 atoms): 1,650 s on 16 vCPUs (AMD EPYC).", "r²SCAN+rVV10 gating of the stack with frozen ions in our DFT code (140 atoms): 530 s on 32 vCPUs (AMD EPYC).", "r²SCAN+rVV10 gating of the stack with relaxed ions in our DFT code (140 atoms): 2,905 s on 60 vCPUs (Intel Xeon).", "r²SCAN+rVV10 dielectric response of the bulk crystal in our DFT code (20 atoms): 136 s on 16 vCPUs (AMD EPYC)."]}